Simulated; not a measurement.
{"film": "amorphous In–Ga–Zn oxide (In:Ga:Zn = 1:2:1)", "defect": "one added H", "series": "Added H atoms in amorphous In–Ga–Zn oxide (In:Ga:Zn = 1:2:1), from site to site", "method": "Plane-wave PAW DFT in our DFT code, at the one k-point (¼, ¼, ¼) and at the film's own fixed lattice. r²SCAN found the structures, with the middle of a smooth cutoff at 330 eV in the searches and then at 540 eV. HSE06, DD-PBE0 and HISS are single points at those structures, at 510 eV. DD-PBE0 has 1/ε∞ = 0.287 of exact exchange, by the film's calculated ε∞, and HISS is a double range-separated hybrid. An even number of electrons was relaxed without spin, and then tested for a lower magnetic state in r²SCAN, but in the hybrids only at saddles with a narrow gap. \"HSE06, relaxed\" is no single point, but has each structure converged again in HSE06. At each charge DFT relaxed starting structures about the site, and for a full shell that stayed there a learned potential proposed more. The lowest form at the site was taken, which needn't be the lowest in the cell. Where hops were searched, it then settled, step by step, into any lower minimum that it reaches with its electrons kept, either over less than 0.2 eV or, if that minimum is no hop away, by a way no higher than its lowest hop. Values are for the settled form unless they say otherwise. H was searched throughout one sphere, of radius 3.5 Å about an O, so its forms lie at different places. At +1 it's a hydroxyl. At −1 it was searched as H⁻ on metal, and separately as a hydroxyl beside two electrons that metals trap within 4.2 Å of the H, and a level takes the lower of those in each method unless it says otherwise. That second search mostly began by drawing two metals together as the O between them made way. It had no learned potential, hops or settling, so how fast its form arises is unknown, and charge 0 wasn't started from it. A hop moves an O or H by over 1.5 Å to another site, or changes what an H is bonded to. It keeps any trapped electrons at every minimum and saddle on its way, and in r²SCAN has a barrier back of at least 0.15 eV. Its barrier is r²SCAN's highest saddle over the start, with no zero-point energy or correction for images. Where it has several, those within 0.1 eV of that one were tested too, and some lower ones, as where its prefactor is large. Its rate adds the waiting time over any of them that lengthens the wait by a quarter or more in some method. An untested one may still be the slowest. A rate is along that one way, and counts no time in any minimum but the start. A hop's end may fall further. A single hop may be undone, so these aren't the activation energies of diffusion. Climbing-image nudged elastic bands (NEBs) ran towards the likeliest neighbouring minima. A saddle was sought at each hump, and any that converged was relaxed down both sides, until saddles, or NEBs with no hump, joined the two ends, or a few rounds had run. The lowest hops found are given, with each sort of end in turn. Rates are from harmonic transition-state theory with quantum modes and no thermal expansion, times Skodje and Truhlar's tunnelling factor for a parabolic barrier. A prefactor is one saddle's rate divided by exp(−barrier/kT), so it includes the zero-point energy, which the barrier leaves out. Every method's rate has r²SCAN's prefactor, in which any other mode within 15 cm⁻¹ of zero counts as 15. The modes are the whole cell's, at the lower cutoff. Structures and charges are r²SCAN's. In, Ga and Zn count as bonded to O within 2.65, 2.35 and 2.5 Å, and to H within 2.45, 2.2 and 2.25. A bond to O is broken or made if it passes that by 0.15 Å on both sides. Coordinates are in Å from the O, the vacant site, the H or the middle of two H.", "film's_making": "The film is modelled by 8 cubic, periodic and stoichiometric cells of 171 atoms, with no surface and no hydrogen of their own. A learned potential cooled each from a melt, at 10 K/ps from 1,900 to 700 K, at no pressure. r²SCAN relaxed the cells to zero pressure, though a cube keeps a shear stress of about 1 GPa, and aged them: it put a vacancy (neutral, and +2) or a proton at each O, or a hydride beside each metal atom, relaxed, undid that and relaxed again, and kept any form that was over 0.04 eV lower with no O–O or metal–metal bond. A wider search can still find lower ones. A sputtered or ALD film isn't made so, and its structure may differ.", "known_errors": "At 34 sites r²SCAN's search was repeated with twice the effort and another seed. Of their 50 lowest barriers, 37 stayed within 0.05 eV. The rest moved by a median of 24%, and three several-fold, mostly as the defect began in another form. At the full cutoff and with opposite finite differences, 12 hops' r²SCAN prefactors moved by 0.08 of a decade (root mean square; 20%), but the harmonic approximation itself wasn't tested. Converged again in cells eight times as large, in r²SCAN at the lower cutoff, 61 barriers moved by 0.10 eV (root mean square; 12% of their mean), and most where the defect rearranges the film widely. Nine more had saddles whose filled level lay over r²SCAN's conduction edge or within 0.3 eV of it, and at least four of those ionised. Even with their electrons kept at the defect, the nine fell by 25% on average (17% in HSE06 at those structures), and two by over 75%. At the same structures, 31 r²SCAN barriers differed in VASP by 0.05 eV (root mean square; 6%). Against the RPA at the same structures, 36 barriers of defects with H were on average 12% lower in r²SCAN, and 7 to 8% in HSE06 and DD-PBE0, while HISS's scattered by 12%. For 24 of bare vacancies, the root mean square difference was 5% in HSE06 and DD-PBE0, 10% in r²SCAN and 14% in HISS. ", "lab_check": "We found no measurement of single hops in a film, or of H⁻'s, so only H⁺'s long-range diffusion was tested. For H⁺ in crystalline In₂O₃, HSE06's diffusivity at 450 °C was 6 times the measured one, within our bar of 30 times, but its activation energy was 44% (0.21 eV) too high, which misses our bar of 25%. In amorphous InGaZnO₄, HSE06's diffusivity (a geometric mean of eight cells) was off from four measured ones by a factor of 12 (from the logarithms' root mean square), within the bar of 30, being about 12 times too low at 100 °C and 19 times too high at 400. Its activation energy was 54% (0.44 eV) over the slope through those four, which misses the bar of 25%, and the other methods' were 46 to 68% over. The search was widened after the first comparison, in which HSE06 had a factor of 14 and 61%. The four are from one study, by way of a later paper's figure, of films rich in H whose ratio we took to be 1:1:1, and don't lie on one line: deuterium's slope up to 200 °C is 0.89 eV, and H's from 300 °C is 1.29. In crystalline ZnO, where we set no bar as measured slopes disagree, HSE06's diffusivity at 300 °C was about 85 times two measured ones, which traps may lower. Models of films' anneals and transistors' drift that were built on like calculations have missed their tests against measurements.", "cell": {"atoms": "In18 Ga36 Zn18 O99", "side_Å": 12.97, "film's_density_g/cm³": 5.66}, "site": "cell 4, site 84, an O that was chosen at random, apart from its cell's others", "charges": [{"charge": "+1", "start": {"hydrogen_is": "a hydroxyl", "hydrogen": [{"nearest_O_Å": 1.001, "next_O_Å": 1.65, "between_those_O_Å": 2.64, "nearest_O's_metals": "Ga at 1.87 Å (4 O), In at 2.13 Å (5 O)", "Bader_charge_e": 0.63}]}, "search": "35 relaxations at neighbouring places, 52 NEBs and 61 saddles, after pooling with another search in this cell", "hops": [{"hop": "the proton moves to another O", "saddles_on_the_way": 2, "H_moves_Å": [2.31], "film's_change": {"furthest_move": "Ga by 1.25 Å", "move_over_0.5_Å": "1 Ga", "bonds_broken": "1 Ga–O", "bonds_made": "1 Ga–O"}, "saddle": {"its_unstable_mode_moves_most": "H", "hydrogen": [{"nearest_O_Å": 1.196, "next_O_Å": 1.22, "between_those_O_Å": 2.37, "nearest_O's_metals": "Ga at 1.83 Å (4 O), In at 2.12 Å (6 O), In at 2.64 Å (6 O)", "Bader_charge_e": 0.61}], "atoms_within_3.5_Å_of_the_moving_H_xyz": "H 0.00 0.00 0.00; O 0.61 1.03 -0.07; O -0.78 -0.87 -0.35; In -0.07 -0.39 -2.19; Ga -0.57 2.24 0.63; Ga -2.37 -0.43 0.55; O -2.19 1.43 0.68; O 1.05 -2.58 0.55; In 2.59 1.26 -0.77; O -1.78 -1.31 2.09; O 2.01 0.00 -2.49; O 3.17 -0.41 0.45; In -0.09 -2.46 2.35; O -0.50 1.45 -3.05; Ga 0.25 -3.28 -1.01", "imaginary_wavenumber_cm⁻¹": 725}, "end": {"hydrogen_is": "a hydroxyl", "hydrogen": [{"nearest_O_Å": 0.974, "next_O_Å": 2.28, "between_those_O_Å": 2.83, "nearest_O's_metals": "Ga at 1.93 Å (4 O), In at 2.26 Å (6 O), In at 2.36 Å (6 O)", "Bader_charge_e": 0.61}]}, "end_over_the_start_eV": {"r²SCAN": 0.45, "HSE06": 0.47, "DD-PBE0": 0.47, "HISS": 0.49, "HSE06, relaxed": 0.5}, "barrier_eV": {"r²SCAN": 0.8, "HSE06": 0.78, "DD-PBE0": 0.78, "HISS": 0.75, "HSE06, relaxed": 0.78}, "barrier's_range_across_methods": {"eV": 0.05, "percent_of_their_mean": 7}, "zero-point_change_eV": -0.09, "other_saddles_that_slow_it": [{"over_r²SCAN's_highest_eV": {"r²SCAN": -0.3, "HSE06": -0.25, "DD-PBE0": -0.24, "HISS": -0.19}, "imaginary_wavenumber_cm⁻¹": 112, "zero-point_change_eV": -0.01, "prefactor_THz": {"100 °C": 6.4, "250 °C": 6.5, "400 °C": 6.4}}], "rates": {"100 °C": {"prefactor_THz": 1100.0, "log10_of_the_rate_per_second": {"r²SCAN": 4.2, "HSE06": 4.5, "DD-PBE0": 4.5, "HISS": 4.8, "HSE06, relaxed": 4.4}, "range_in_decades": 0.5, "H's_rate_over_D's": 3.3}, "250 °C": {"prefactor_THz": 500.0, "log10_of_the_rate_per_second": {"r²SCAN": 6.9, "HSE06": 7.1, "DD-PBE0": 7.1, "HISS": 7.2, "HSE06, relaxed": 7.0}, "range_in_decades": 0.2, "H's_rate_over_D's": 2.3}, "400 °C": {"prefactor_THz": 330.0, "log10_of_the_rate_per_second": {"r²SCAN": 8.4, "HSE06": 8.5, "DD-PBE0": 8.4, "HISS": 8.4, "HSE06, relaxed": 8.4}, "range_in_decades": 0.1, "H's_rate_over_D's": 1.8}}, "notes": ["Its rates, and H's over D's (in r²SCAN), count the other saddle given too, while the barrier and the prefactor beside them are those of r²SCAN's highest alone. A height over it is from single points at both saddles, as the search left them, with spin tested only at a narrow gap. Relaxed HSE06 takes HSE06's."]}, {"hop": "the proton moves to another O", "saddles_on_the_way": 5, "H_moves_Å": [3.91], "film's_change": {"furthest_move": "Ga by 1.27 Å", "move_over_0.5_Å": "2 Ga and 1 O", "bonds_broken": "3 Ga–O", "bonds_made": "3 Ga–O"}, "saddle": {"its_unstable_mode_moves_most": "H", "hydrogen": [{"nearest_O_Å": 0.991, "next_O_Å": 1.83, "between_those_O_Å": 2.64, "nearest_O's_metals": "Ga at 1.92 Å (5 O), Ga at 1.94 Å (5 O)", "Bader_charge_e": 0.62}], "atoms_within_3.5_Å_of_the_moving_H_xyz": "H 0.00 0.00 0.00; O 0.97 -0.06 0.20; O -1.21 1.34 -0.29; O -0.91 -0.97 -1.81; Ga 1.42 1.72 -0.41; Ga 0.98 0.27 2.10; Ga 0.81 -0.75 -2.47; O -0.80 0.34 2.57; O 1.08 1.08 -2.27; Ga -2.00 0.62 -1.79; O 1.57 2.07 1.54; In -2.29 1.47 1.47; O 1.10 -1.87 2.27; Ga -1.40 -2.70 -1.34; O -0.13 -3.37 -0.21; O 2.39 -1.56 -1.86", "imaginary_wavenumber_cm⁻¹": 108}, "end": {"hydrogen_is": "a hydroxyl", "hydrogen": [{"nearest_O_Å": 0.971, "next_O_Å": 2.42, "between_those_O_Å": 3.11, "nearest_O's_metals": "Ga at 1.91 Å (5 O), Ga at 2.01 Å (5 O)", "Bader_charge_e": 0.59}]}, "end_over_the_start_eV": {"r²SCAN": 0.53, "HSE06": 0.51, "DD-PBE0": 0.5, "HISS": 0.5, "HSE06, relaxed": 0.53}, "barrier_eV": {"r²SCAN": 1.19, "HSE06": 1.19, "DD-PBE0": 1.2, "HISS": 1.25, "HSE06, relaxed": 1.22}, "barrier's_range_across_methods": {"eV": 0.06, "percent_of_their_mean": 5}, "zero-point_change_eV": -0.01, "rates": {"100 °C": {"prefactor_THz": 3.9, "log10_of_the_rate_per_second": {"r²SCAN": -3.5, "HSE06": -3.5, "DD-PBE0": -3.6, "HISS": -4.3, "HSE06, relaxed": -3.8}, "range_in_decades": 0.8, "H's_rate_over_D's": 1.0}, "250 °C": {"prefactor_THz": 4.0, "log10_of_the_rate_per_second": {"r²SCAN": 1.1, "HSE06": 1.1, "DD-PBE0": 1.1, "HISS": 0.6, "HSE06, relaxed": 0.9}, "range_in_decades": 0.6, "H's_rate_over_D's": 1.0}, "400 °C": {"prefactor_THz": 4.1, "log10_of_the_rate_per_second": {"r²SCAN": 3.7, "HSE06": 3.7, "DD-PBE0": 3.6, "HISS": 3.3, "HSE06, relaxed": 3.5}, "range_in_decades": 0.4, "H's_rate_over_D's": 1.0}}}, {"hop": "the proton moves to another O", "saddles_on_the_way": 3, "H_moves_Å": [2.9], "film's_change": {"furthest_move": "Ga by 1.48 Å", "move_over_0.5_Å": "1 Ga and 1 O", "bonds_broken": "2 Ga–O", "bonds_made": "3 Ga–O"}, "saddle": {"its_unstable_mode_moves_most": "H", "hydrogen": [{"nearest_O_Å": 1.223, "next_O_Å": 1.24, "between_those_O_Å": 2.35, "nearest_O's_metals": "Ga at 1.93 Å (4 O), Ga at 1.93 Å (4 O), Ga at 2.11 Å (5 O)", "Bader_charge_e": 0.61}], "atoms_within_3.5_Å_of_the_moving_H_xyz": "H 0.00 0.00 0.00; O -0.06 -0.77 -0.95; O -0.24 1.16 0.38; Ga -1.34 0.88 -1.27; Ga 1.60 1.85 0.33; Ga 1.66 -0.68 -1.80; O 2.45 0.28 0.95; O 1.88 1.16 -1.54; Ga -0.58 -2.62 -0.72; In -1.42 1.39 2.23; O -2.51 -0.40 1.84; O 0.08 0.19 3.16; O -3.01 0.07 -1.37; O 0.69 -3.23 0.41; Ga 1.88 0.28 2.73; O -0.62 1.72 -2.78; O -2.30 -2.58 -0.15", "imaginary_wavenumber_cm⁻¹": 1040}, "end": {"hydrogen_is": "a hydroxyl", "hydrogen": [{"nearest_O_Å": 0.978, "next_O_Å": 2.11, "between_those_O_Å": 2.65, "nearest_O's_metals": "Ga at 1.97 Å (4 O), Ga at 1.99 Å (4 O), Ga at 2.23 Å (5 O)", "Bader_charge_e": 0.61}]}, "end_over_the_start_eV": {"r²SCAN": 0.88, "HSE06": 0.86, "DD-PBE0": 0.85, "HISS": 0.87, "HSE06, relaxed": 0.88}, "barrier_eV": {"r²SCAN": 1.22, "HSE06": 1.21, "DD-PBE0": 1.23, "HISS": 1.3, "HSE06, relaxed": 1.24}, "barrier's_range_across_methods": {"eV": 0.09, "percent_of_their_mean": 7}, "zero-point_change_eV": -0.1, "rates": {"100 °C": {"prefactor_THz": 280.0, "log10_of_the_rate_per_second": {"r²SCAN": -2.1, "HSE06": -1.9, "DD-PBE0": -2.1, "HISS": -3.2, "HSE06, relaxed": -2.3}, "range_in_decades": 1.2, "H's_rate_over_D's": 4.3}, "250 °C": {"prefactor_THz": 90.0, "log10_of_the_rate_per_second": {"r²SCAN": 2.2, "HSE06": 2.3, "DD-PBE0": 2.1, "HISS": 1.4, "HSE06, relaxed": 2.0}, "range_in_decades": 0.9, "H's_rate_over_D's": 2.7}, "400 °C": {"prefactor_THz": 53.0, "log10_of_the_rate_per_second": {"r²SCAN": 4.6, "HSE06": 4.7, "DD-PBE0": 4.5, "HISS": 4.0, "HSE06, relaxed": 4.5}, "range_in_decades": 0.7, "H's_rate_over_D's": 2.2}}}], "notes": ["It also shifts to and from a neighbouring place, over less than 0.2 eV and with too low a barrier back to count as a hop."]}, {"charge": "−1", "start": {"hydrogen_is": "H on metal", "hydrogen": [{"nearest_O_Å": 2.48, "its_metals": "Ga at 1.54 Å (3 O)", "Bader_charge_e": -0.39}]}, "search": "22 relaxations at neighbouring places, 15 NEBs and 19 saddles", "ionising": "It can give electrons to the conduction band, as it becomes a hydroxyl. In r²SCAN the lowest such way found has its top 1.28 eV over the start. That is only an upper bound, and has no rate, since the band lies well over its true edge at this k-point.", "hops": [{"hop": "H moves among the metals", "saddles_on_the_way": 1, "H_moves_Å": [3.28], "film's_change": {"furthest_move": "O by 1.41 Å", "move_over_0.5_Å": "2 O and 1 Ga"}, "saddle": {"its_unstable_mode_moves_most": "H", "hydrogen": [{"nearest_O_Å": 2.493, "its_metals": "Ga at 1.59 Å (3 O)", "Bader_charge_e": -0.4}], "atoms_within_3.5_Å_of_the_moving_H_xyz": "H 0.00 0.00 0.00; Ga -0.85 -0.33 1.30; O 1.68 0.63 -1.73; O 0.52 0.39 2.41; O -2.07 -1.41 0.36; O -1.71 1.03 -1.70; Ga 0.03 1.18 -2.38; O 0.97 2.51 0.45; Ga -2.40 -0.70 -1.30; Zn 2.25 -0.43 1.81; Ga 2.45 1.74 -0.45; O 1.35 -2.08 -1.95; O 1.95 -2.36 1.40; Ga 1.57 -3.00 -0.36; Ga 0.53 2.49 2.27; O -2.11 -0.48 2.73", "imaginary_wavenumber_cm⁻¹": 118}, "end": {"hydrogen_is": "H on metal", "hydrogen": [{"nearest_O_Å": 2.303, "its_metals": "Ga at 1.62 Å (3 O), Ga at 2.04 Å (4 O)", "Bader_charge_e": -0.44}]}, "end_over_the_start_eV": {"r²SCAN": 0.82, "HSE06": 0.87, "DD-PBE0": 0.88, "HISS": 0.96}, "barrier_eV": {"r²SCAN": 1.0, "HSE06": 1.09, "DD-PBE0": 1.12, "HISS": 1.24, "HSE06, relaxed": 1.09}, "barrier's_range_across_methods": {"eV": 0.24, "percent_of_their_mean": 21}, "zero-point_change_eV": -0.08, "rates": {"100 °C": {"prefactor_THz": 310.0, "log10_of_the_rate_per_second": {"r²SCAN": 1.0, "HSE06": -0.2, "DD-PBE0": -0.6, "HISS": -2.2, "HSE06, relaxed": -0.2}, "range_in_decades": 3.2, "H's_rate_over_D's": 1.4}, "250 °C": {"prefactor_THz": 220.0, "log10_of_the_rate_per_second": {"r²SCAN": 4.7, "HSE06": 3.9, "DD-PBE0": 3.6, "HISS": 2.4, "HSE06, relaxed": 3.9}, "range_in_decades": 2.3, "H's_rate_over_D's": 1.3}, "400 °C": {"prefactor_THz": 190.0, "log10_of_the_rate_per_second": {"r²SCAN": 6.8, "HSE06": 6.1, "DD-PBE0": 5.9, "HISS": 5.0, "HSE06, relaxed": 6.1}, "range_in_decades": 1.8, "H's_rate_over_D's": 1.2}}, "notes": ["At the end, relaxing in HSE06 led to another structure, with a move of 0.8 Å, so that has no value."]}, {"hop": "H moves among the metals", "saddles_on_the_way": 1, "H_moves_Å": [3.23], "film's_change": {"furthest_move": "Ga by 1.09 Å", "move_over_0.5_Å": "1 Ga and 2 O", "bonds_broken": "1 In–O and 2 Ga–O", "bonds_made": "1 Ga–O"}, "saddle": {"its_unstable_mode_moves_most": "H", "hydrogen": [{"nearest_O_Å": 2.205, "its_metals": "Ga at 1.76 Å (4 O), Ga at 1.76 Å (4 O)", "Bader_charge_e": -0.48}], "atoms_within_3.5_Å_of_the_moving_H_xyz": "H 0.00 0.00 0.00; Ga 1.52 -0.21 0.86; Ga 0.33 0.08 -1.73; O 0.11 0.16 2.20; O 2.04 -0.53 -0.93; O -1.56 0.30 -1.72; Ga -1.36 1.35 2.08; O 0.76 1.87 -2.22; In -1.23 -1.90 2.00; O -1.64 2.46 0.69; Ga -2.45 -1.26 -1.44; O -2.77 -1.54 0.33; O 1.87 -1.89 1.80; Zn -2.54 1.81 -0.92; O 2.75 1.03 1.54; O -0.29 -3.31 0.77", "imaginary_wavenumber_cm⁻¹": 134}, "end": {"hydrogen_is": "H on metal", "hydrogen": [{"nearest_O_Å": 2.401, "its_metals": "In at 1.79 Å (5 O), Ga at 1.93 Å (4 O)", "Bader_charge_e": -0.44}]}, "end_over_the_start_eV": {"r²SCAN": 0.32, "HSE06": 0.21, "DD-PBE0": 0.18, "HISS": 0.08, "HSE06, relaxed": 0.2}, "barrier_eV": {"r²SCAN": 1.07, "HSE06": 1.13, "DD-PBE0": 1.16, "HISS": 1.29, "HSE06, relaxed": 1.12}, "barrier's_range_across_methods": {"eV": 0.21, "percent_of_their_mean": 18}, "zero-point_change_eV": -0.08, "rates": {"100 °C": {"prefactor_THz": 340.0, "log10_of_the_rate_per_second": {"r²SCAN": 0.0, "HSE06": -0.7, "DD-PBE0": -1.1, "HISS": -2.8, "HSE06, relaxed": -0.6}, "range_in_decades": 2.9, "H's_rate_over_D's": 1.4}, "250 °C": {"prefactor_THz": 240.0, "log10_of_the_rate_per_second": {"r²SCAN": 4.0, "HSE06": 3.5, "DD-PBE0": 3.2, "HISS": 2.0, "HSE06, relaxed": 3.6}, "range_in_decades": 2.0, "H's_rate_over_D's": 1.3}, "400 °C": {"prefactor_THz": 210.0, "log10_of_the_rate_per_second": {"r²SCAN": 6.3, "HSE06": 5.9, "DD-PBE0": 5.6, "HISS": 4.7, "HSE06, relaxed": 5.9}, "range_in_decades": 1.6, "H's_rate_over_D's": 1.3}}}]}], "note_on_the_runs": "A run of rough relaxations has up to four, with the time of all and the steps of the longest.", "run_times": ["rough r²SCAN relaxations of a search, in our DFT code, 16 runs (172 atoms): 104 to 523 s each on 8 vCPUs (AMD EPYC).", "rough r²SCAN bands, with their saddles and descents, in our DFT code, 67 runs (172 atoms): 123 to 2,280 s each on 8 vCPUs (AMD EPYC, Intel Xeon).", "a rough r²SCAN saddle and its descents, in our DFT code (172 atoms): 611 s on 4 vCPUs (AMD EPYC 9755).", "r²SCAN saddle search and single point, in our DFT code, 6 runs (172 atoms): 298 to 932 s each on 8 vCPUs (AMD EPYC).", "single points in HSE06, DD-PBE0, HISS, with the search for lower states, in our DFT code (172 atoms): 40 s on one H100.", "HSE06 saddle search and single point, in our DFT code (172 atoms): 68 s on one H100.", "r²SCAN relaxation and single point, in our DFT code, 5 runs (172 atoms): 243 to 302 s each on 8 vCPUs (AMD EPYC).", "single points in HSE06, DD-PBE0, HISS, with the search for lower states, in our DFT code, 9 runs (172 atoms): 39 to 87 s each on one H200.", "HSE06 relaxation and single point, in our DFT code, 5 runs (172 atoms): 22 to 32 s each on one H200.", "the whole cell's rough r²SCAN force constants, by finite differences, in our DFT code, 6 runs (172 atoms): 179 to 245 s each on one H200.", "the whole cell's rough r²SCAN force constants, by finite differences, in our DFT code, 2 runs (172 atoms): 186 to 201 s each on one H100.", "HSE06 saddle search and single point, in our DFT code, 4 runs (172 atoms): 27 to 43 s each on one H200.", "single points in r²SCAN, HSE06, DD-PBE0, HISS, with the search for lower states, in our DFT code, 2 runs (172 atoms): 44 to 45 s each on one H100."]}